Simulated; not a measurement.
{"formula": "ScF3", "space_group": "Pm-3m", "property": "the electronic and static permittivities, Born charges and optical vibrations at Γ", "method": {"name": "the dielectric response, starting from the crystal as relaxed in PBE0", "program": "our DFT code", "run_in": "PBE0", "as_run": ["Our DFT code calculated the response to a field and the vibrations at Γ by perturbation theory in PBE0, for the relaxed crystal."], "by_quantity": ["birefringence: PBE0, of the electrons alone, at long wavelengths; in size", "refractive index: PBE0, of the electrons alone, at long wavelengths"], "in_general": "Perturbation theory gives the electronic permittivity and, except in most magnets, the Born charges. Where it can't take the ground state's functional, another stands in. Harmonic vibrations give the ions' part. Against measurements, r²SCAN's electronic permittivity was typically 5% off (HSE06's 2%), at worst 31% high or 66% low, and the top frequency 3%. Across 120 crystals, r²SCAN's static permittivity was typically 4% off below 20, and 21% above. Our DFT code gives the electrons' response and force constants. A repeat uses VASP. Our own scripts take slopes where runs give only forces or Berry phases, impose symmetry and sum rules, find the modes, and apply Gonze and Lee's formulas."}, "notes": ["Our DFT code calculated the response to a field and the vibrations at Γ by perturbation theory in PBE0, for the relaxed crystal."], "values": {"electronic_permittivity": 2.01, "static_permittivity": 6.9, "refractive_index": 1.418, "birefringence": 0, "lowest_optical_vibration_at_Γ_in_cm⁻¹": 138, "highest_vibration_at_Γ_without_the_longitudinal_shift_in_cm⁻¹": 461, "highest_vibration_at_Γ_with_the_longitudinal_shift_in_cm⁻¹": 664}, "structure": {"cell": {"a": 4.033}, "sites": [["Sc", "1a", 0, 0, 0], ["F", "3d", 0.5, 0, 0]], "relaxed_in": "PBE0", "starting_structure": "a measured one from the Crystallography Open Database"}, "notes_on_the_results": {"notes": ["Electronic permittivity ε∞, with the ions held: 2.01. Well below the gap and above the vibrations, the mean gives a refractive index of 1.418.", "Born charges in e, as means over directions: Sc +3.80, F −1.27 (principal values −2.47, −0.67 and −0.67).", "Static permittivity, with the ions free and the cell held: 6.94. Of the 4.93 that the ions add to the mean, 3.13 comes from the vibration at 207 cm⁻¹ (kinetic energy 63% F and 37% Sc) and 1.80 from that at 461 cm⁻¹ (81% F and 19% Sc). The polar vibrations' mean frequency, weighted by what each adds and taken over inverse squares, is 246 cm⁻¹.", "Optical vibrations at Γ, without the longitudinal shift, in cm⁻¹: 138 (×3), 207* (×3), 461* (×3). Those marked * are infrared-active. The lowest one's kinetic energy is 100% F, and the highest one's 81% F and 19% Sc. With the field that a long polar wave brings, the highest frequency in any direction is 664 cm⁻¹, and that vibration's kinetic energy is 63% F and 37% Sc."]}, "run_times": {"this_calculation": ["Our DFT code, PBE0 DFPT Γ-point phonons with their ground state (4 atoms, 128 k-points): 47 s on 16 vCPUs (AMD EPYC).", "Our DFT code, PBE0 single point (4 atoms, 54 k-points): 3 s on 16 vCPUs (AMD EPYC).", "Our DFT code, PBE0 DFPT permittivity and Born charges with their ground state (4 atoms, 54 k-points): 9 s on 16 vCPUs (AMD EPYC).", "Together these used 16 vCPU-minutes."]}}